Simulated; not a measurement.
{"formula": "RhPdGa2", "space_group": "P4/mmm", "property": "optical response and colour of a metal", "method": {"name": "r²SCAN", "program": "dft", "known_error": "In our tests on 21 metals, its reflectance near 633 nm missed the measured one by 4 percentage points in the median, but by 19 to 28 in copper, TiN and AuAl₂, and in an earlier test by 38 in VN."}, "notes": ["The spectrum is that of independent particles, without local fields or spin–orbit coupling. The free electrons' damping isn't calculated, but taken as 0.1 eV. The transitions between bands are smeared by 0.1 eV, and their lifetimes, which would smooth peaks and dips, are left out.", "A reflectance is a flat surface's at normal incidence, and the colour is that of its mirror reflection in daylight. They and ε are means over polarisations. The film is free-standing and has that mean ε, and the sunlight is AM1.5G. The sphere is far smaller than the wavelength, and a value for a range is a mean over photon energy.", "The lowest plasmon is taken as the first energy at which ε₁ rises through zero with an ε₂ under 2, or under 5 if that zero is sharp. The strongest peak of energy loss can lie far higher. Over 8 eV ε₁ often grazes zero, so the plasmon can be many eV wide, and another zero could have counted. Its energy hasn't been tested against measurement."], "structure": {"cell": {"a": 2.894, "c": 6.727}, "sites": [["Rh", "1a", 0, 0, 0], ["Pd", "1b", 0, 0, 0.5], ["Ga", "2h", 0.5, 0.5, 0.2399]], "relaxed_in": "r²SCAN", "starting_structure": "a calculated one from the Alexandria database"}, "values": {"unscreened_plasma_energy_of_free_electrons_eV": 6.22, "least_unscreened_plasma_energy_over_polarisations_eV": 5.41, "polarisation_of_plasmon_and_onset": "along c", "lowest_plasmon_eV": 18.27, "interband_onset_eV": null, "reflectance_percent": {"450 nm": 43, "550 nm": 46, "633 nm": 52, "650 nm": 53}, "permittivity_at_633_nm": {"ε1": -1.8, "ε2": 12}, "interband_ε2": {"0.5 eV": 27, "0.75 eV": 17, "1 eV": 18, "1.25 eV": 21, "1.5 eV": 14, "2 eV": 12, "3 eV": 13, "5 eV": 6.5}, "plasmonic_quality_−ε1/ε2_at_633_nm": 0.15, "colour_CIELAB": {"L*": 74, "a*": 3, "b*": 3, "C*": 5}, "sunlight_absorbed_by_an_opaque_piece_percent": 41, "daylight_through_a_10_nm_film_percent": 35, "width_of_hyperbolic_range_eV": 0.0, "absorption_of_a_small_sphere_in_water_um2_per_um3": {"400 to 700 nm": 18, "700 to 1350 nm": 6.6}, "mean_interband_ε2_from_800_to_2500_nm": 18}, "ground_state": {"method": "r²SCAN", "program": "dft", "energy_above_hull_meV_per_atom": 64, "magnetic_order": "none"}, "notes_on_the_results": {"notes": ["The free electrons' plasma energy is 6.22 eV (5.4 across c and 7.6 along c). The plasmon is given for light polarised along c, where the crystal conducts best. That polarisation's ε₁ first rises through zero at 2.73 eV, but with an ε₂ of 10 that is too damped to count as a plasmon. The lowest zero that is sharp, or has little loss, is the plasmon at 18.27 eV.", "Up to 8 eV, the mean ε₂ of the transitions between bands has local peaks of 22 at 1.2 eV and 11 at 5.9 eV. For light polarised along c, the ε₂ of the transitions between bands is already over 1 at 0.3 eV, the lowest energy that is looked at, so no onset is given. A clear window, in which it stays under 1 just above the plasmon, is looked for only where the plasmon lies under 5 eV.", "At 633 nm, by axis, ε is 2.0 + 13i across c and −9.5 + 10i along c. Depending on the polarisation, it reflects 45% across c and 67% along c, a contrast of 22 points.", "Between 0.5 and 5 eV, a small sphere of it in water absorbs with its most prominent peak at 3.91 eV, where its cross-section for each volume is 47 μm² per μm³ and ε is −1.0 + 7.6i for the polarisation that absorbs most. The sphere's plasmon needs ε₁ near −3.5 and a small ε₂.", "From 1.74 eV to 2.72 eV, ε₁ is negative for one polarisation and positive for another, and that is the widest of several such stretches. But to count as hyperbolic it has to be larger in size than ε₂ in both, and no such range is 0.05 eV wide. Within that stretch it comes nearest at 2.28 eV, where ε is 3.3 + 13i across c and −3.1 + 9.6i along c."]}, "run_times": {"this_property": ["r²SCAN single point with independent-particle optics (4 atoms, 1,024 k-points, 61 bands, k·p interpolation between the k-points): 55 s on 4 vCPUs (Intel Xeon)."]}}